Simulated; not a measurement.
{"formula": "C5H5NOS", "space_group": "Pna2_1", "property": "band gap", "method": {"name": "HSE06, without phonons or spin–orbit coupling, but for the values that name the coupling", "program": "dft", "known_error": ""}, "notes": ["HSE06's band edges were sought on its k-mesh, at points where the ground state's bands lie at or near their edges, and where its own levels pointed to a narrower gap. So a place that symmetry doesn't fix is usually taken from those bands, and is only rough.", "Coordinates of k are in the reciprocal axes of the conventional cell."], "caution": "The crystal's structure or ground state is in some doubt; see the notes after the results.", "values": {"band_gap_eV": 3.96, "gap_type": "indirect", "valence_top_at": "Γ", "conduction_bottom_at": "near k = (0.5, 0.5, 0.04)", "least_direct_gap_eV": 4.09, "least_direct_gap_at": "near k = (0, 0.15, 0)", "band_gap_with_spin_orbit_eV": 3.96}, "structure": {"cell": {"a": 22.378, "b": 3.713, "c": 6.397}, "sites": [["C", "4a", 0.0507, 0.2351, 0], ["C", "4a", 0.0987, 0.5122, 0.4336], ["C", "4a", 0.1119, 0.2367, 0.0692], ["C", "4a", 0.1342, 0.3554, 0.2598], ["C", "4a", 0.2178, 0.164, 0.1155], ["H", "4a", 0.019, 0.3725, 0.1051], ["H", "4a", 0.0608, 0.6689, 0.3765], ["H", "4a", 0.0811, 0.2998, 0.5353], ["H", "4a", 0.1271, 0.6852, 0.5288], ["H", "4a", 0.2353, 0.6017, 0.5958], ["O", "4a", 0.0336, 0.0919, 0.8379], ["N", "4a", 0.1943, 0.309, 0.2831], ["S", "4a", 0.1693, 0.0687, 0.9173]], "relaxed_in": "r²SCAN+rVV10", "starting_structure": "a measured one from the Crystallography Open Database"}, "ground_state": {"method": "r²SCAN+rVV10", "program": "dft", "energy_above_hull_meV_per_atom": 255, "band_gap_eV": 3.0, "magnetic_order": "none"}, "notes_on_the_results": {"notes": ["Spin–orbit coupling doesn't change the gap in r²SCAN on this structure, and so is taken not to change HSE06's.", "The remaining notes are on the crystal's structure and ground state.", "Its volume ends 10% smaller than in the measured structure from which it began. The calculation leaves out thermal and zero-point expansion.", "Learned potentials relaxed some other structures of this formula and put them higher, and DFT didn't calculate them, so one may still be lower."]}, "run_times": {"this_property": ["HSE06 single point with band energies (52 atoms, 18 k-points, bands at 10 k-points): 55 s on 16 vCPUs (AMD EPYC).", "r²SCAN single point (52 atoms, 18 k-points): 22 s on 4 vCPUs (AMD EPYC).", "r²SCAN single point (52 atoms, 80 k-points): 15 s on 16 vCPUs (AMD EPYC).", "r²SCAN single point with band energies, 3 runs (52 atoms, 18 k-points): from 8 s (bands at 7 k-points) to 37 s (bands at 40 k-points) on 16 vCPUs (AMD EPYC), summing to 66 s.", "r²SCAN+SOC single point with band energies (52 atoms, 18 k-points, with a search for the band edges over many further k-points): 93 s on 16 vCPUs (AMD EPYC).", "Together these used 63 vCPU-minutes.", "Of these, the runs added for a study of the band edges with spin–orbit coupling (methods run: r²SCAN, r²SCAN+SOC) used 48 vCPU-minutes.", "A calculation may also rest on runs that weren't added for it."]}}